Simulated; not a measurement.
{"formula": "Ce3Ni2B2N3", "space_group": "I4/mmm", "property": "electric field gradients and quadrupole couplings", "method": {"name": "r²SCAN", "program": "our DFT code", "known_error": "In our tests on 74 crystals, none a known magnet or with a U, 83 quadrupole couplings lay typically 10% from the measured ones, but small ones can be far off, and in four salts with nearly degenerate d orbitals Fe's Mössbauer splittings were mostly 1.6 to 3 times too large."}, "notes": ["The gradients are for atoms at rest. Vzz is the tensor's principal value of largest size. A coupling is the size of eQVzz/h, for the isotope's tabulated quadrupole moment Q (Stone, IAEA, INDC(NDS)-0833, 2021). A site's number counts its element's sites in the structure's order.", "Spin–orbit coupling is left out, which can move the gradients at and beside Ce. In our tests it moved some heavy elements' by next to nothing, and Bi's in Bi₂Se₃ by over half.", "The gradient at Ni is less sure than the known error says. In our repeats of gradients over 0.3 × 10²¹ V/m² that passed our other checks, our DFT code's and VASP's sizes differed by over a quarter at 17 of 48 sites of Ni and 12 of 44 of Ir, against 4% of all others.", "The gradients are those of the magnetic state, whose order, uneven filling of the orbitals or slight distortion can give a site a gradient or an asymmetry that the structure's symmetry forbids. Where it makes a site's atoms differ, the largest is given. An NQR line leaves out the hyperfine field of that order, which would split it.", "The remaining notes are on the crystal's structure and ground state.", "r²SCAN leaves the 4f electron of trivalent Ce at the Fermi level, which can make an insulator a metal. A partly filled 4f shell has several states in r²SCAN, and a calculation can end in one that is up to 0.1 eV per atom above the lowest.", "r²SCAN can give a metal moments that are too large, or that the real one lacks, and can choose the wrong order."], "caution": "Some of these results are doubtful; see the notes after them.", "structure": {"cell": {"a": 3.577, "c": 20.243}, "sites": [["Ce", "2a", 0, 0, 0], ["Ce", "4e", 0, 0, 0.3724], ["Ni", "4d", 0, 0.5, 0.25], ["B", "4e", 0, 0, 0.1923], ["N", "2b", 0, 0, 0.5], ["N", "4e", 0, 0, 0.1198]], "relaxed_in": "r²SCAN", "starting_structure": "a calculated one from the Materials Project"}, "values": {"sites": {"Ce1": {"Vzz_1e21_V_per_m2": null}, "Ce2": {"Vzz_1e21_V_per_m2": null}, "Ni": {"Vzz_1e21_V_per_m2": -0.53, "asymmetry": 0.0, "isotope": "61Ni", "quadrupole_coupling_size_MHz": 2.07, "highest_NQR_line_MHz": 1.03}, "B": {"Vzz_1e21_V_per_m2": -1.21, "asymmetry": 0.0, "Vzz_axis": "along c (towards a neighbouring N)", "isotope": "11B", "quadrupole_coupling_size_MHz": 1.19, "highest_NQR_line_MHz": 0.596}, "N1": {"Vzz_1e21_V_per_m2": 1.08, "asymmetry": 0.0, "isotope": "14N", "quadrupole_coupling_size_MHz": 0.532, "highest_NQR_line_MHz": 0.399}, "N2": {"Vzz_1e21_V_per_m2": -1.01, "asymmetry": 0.0, "isotope": "14N", "quadrupole_coupling_size_MHz": 0.5, "highest_NQR_line_MHz": 0.375}}}, "ground_state": {"method": "r²SCAN", "program": "our DFT code", "energy_above_hull_meV_per_atom": 0, "magnetic_order": "ferromagnetic", "kind_of_order_is_decided_in_this_method": false}, "notes_on_the_results": {"notes": ["In 10²¹ V/m², Vzz comes out as −3.09 (asymmetry 0.00) at Ce1 and −0.27 (asymmetry 0.00) at Ce2. That isn't given as a value, since the f shell may be partly filled, and this calculation can't be relied on for which of its orbitals are filled.", "By Löwdin's projections, B's p orbital along the axis of Vzz holds 0.88 electrons, and the two across it 0.85 each on average. These counts move charge from anions to cations, so they compare only between sites with like neighbours, and to about 0.03 electron. In our tests an imbalance of under 0.2 electron followed the gradient poorly.", "At Ni, N1 and N2, a coarser mesh of k-points may change the gradient by up to a quarter, or by 0.04 × 10²¹ V/m² where it is small.", "The remaining notes are on the crystal's structure and ground state.", "The magnetic order is undecided, since the lowest states are too close to rank with confidence."]}, "run_times": {"this_property": ["Our DFT code, r²SCAN single point with electric field gradients, 2 runs (10 atoms, spin-polarised): 2.0 min (1,600 k-points) and 3.9 min (3,125 k-points) on 16 vCPUs (AMD EPYC).", "Our DFT code, r²SCAN single point (10 atoms, 784 k-points, spin-polarised): 63 s on 16 vCPUs (AMD EPYC).", "Together these used 1.8 vCPU-hours."]}}